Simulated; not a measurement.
{"formula": "Li2MoO3(TeO3)", "space_group": "P2_1/c", "property": "spin–orbit splittings at the band edges", "method": {"name": "r²SCAN with spin–orbit coupling", "program": "dft", "known_error": "In our tests on 11 semiconductors with no atom heavier than tellurium, r²SCAN's split-off energies were typically 5% under the measured ones (in Carrier and Wei, arXiv:cond-mat/0403409), while its gaps are usually too narrow, and its spin splittings have had only one test against measurement (Sakano et al., arXiv:1205.3005)."}, "notes": ["The bands, and so the gap, were made self-consistent with spin–orbit coupling, with no atom moved.", "The crystal has an inversion, which with time reversal keeps every level twofold, so no band's spins are split.", "Coordinates of k are in the reciprocal axes of the conventional cell.", "The remaining notes are on the crystal's structure and ground state.", "In a wide-gap oxide of Ti, V, Nb, Ta, Mo or W, the gap in r²SCAN is typically 0 to 15% below the measured edge of absorption, by our tests."], "values": {"r²SCAN_gap_without_the_coupling_eV": 3.36, "r²SCAN_gap_with_the_coupling_eV": 3.34, "valence_top_at": "Γ", "conduction_bottom_at": "zone-boundary point k = (0, 0.5, 0.5)", "valence_spin_splitting_meV": 0, "valence_spin_splitting_coefficient_α_eV_Å": 0, "conduction_spin_splitting_meV": 0, "conduction_spin_splitting_coefficient_α_eV_Å": 0}, "structure": {"cell": {"a": 5.378, "b": 13.071, "c": 8.437, "beta": 124.49}, "sites": [["Li", "4e", 0.0335, 0.0685, 0.2348], ["Li", "4e", 0.2606, 0.1458, 0.0169], ["Mo", "4e", 0.4736, 0.0892, 0.7545], ["Te", "4e", 0.1845, 0.7081, 0.9351], ["O", "4e", 0.1661, 0.055, 0.7675], ["O", "4e", 0.1943, 0.691, 0.71], ["O", "4e", 0.2179, 0.2495, 0.6908], ["O", "4e", 0.3025, 0.0209, 0.1627], ["O", "4e", 0.3107, 0.091, 0.5078], ["O", "4e", 0.3329, 0.6553, 0.4652]], "relaxed_in": "r²SCAN", "starting_structure": "a measured one from the Crystallography Open Database"}, "ground_state": {"method": "r²SCAN", "program": "dft", "energy_above_hull_meV_per_atom": 10, "magnetic_order": "none"}, "notes_on_the_results": {"notes": ["Without the coupling, neither edge is a threefold level that lies clear of the other bands, so no split-off energy is given."]}, "run_times": {"this_property": ["r²SCAN+SOC single point with band energies (40 atoms, 20 k-points, with a search for the band edges over many further k-points): 36 s on 16 vCPUs (Intel Xeon)."]}}